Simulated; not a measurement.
{"formula": "CsNa2BiCl6", "space_group": "R3", "property": "effective masses", "method": {"name": "r²SCAN+rVV10 without spin–orbit coupling or phonons, as the bare bands' conductivity masses, averaged over each edge's carriers at 300 K", "program": "The DFT code and BoltzTraP2 26.3.1"}, "notes": ["A carrier's mass is the harmonic mean over directions.", "The distance to the next band is the least at one k-point, among the states within 0.1 eV of the edge.", "Spin–orbit coupling on its heavy atoms can change the masses markedly.", "Coordinates of k are in the reciprocal axes of the conventional cell.", "The remaining notes are on the crystal's structure and ground state.", "Without spin–orbit coupling, the gap in r²SCAN+rVV10 of a compound of Pb, Bi or Po can be far wider than the real one, as it is in PbTe and Bi₂Te₃.", "With spin–orbit coupling a gap in r²SCAN+rVV10 is usually too narrow, so it needn't be nearer the real one than the gap without."], "caution": "Some of these results are doubtful; see the notes after them.", "structure": {"cell": {"a": 7.216, "c": 19.384}, "sites": [["Cs", "3a", 0, 0, 0], ["Na", "3a", 0, 0, 0.2176], ["Na", "3a", 0, 0, 0.7406], ["Bi", "3a", 0, 0, 0.5447], ["Cl", "9b", -0.0085, 0.3269, 0.1438], ["Cl", "9b", 0.1303, 0.7821, 0.3031]], "relaxed_in": "r²SCAN+rVV10", "starting_structure": "a calculated one from the Alexandria database"}, "values": {"electron_mass_mₑ": 1.2, "electron_masses_by_direction_mₑ": {"in the ab plane": 1.0, "along c": 2.1}, "electron_density_of_states_mass_mₑ": 1.2, "effective_density_of_conduction_states_at_300_K_per_cm3": 3.3e+19, "conduction_bottom_at": "zone-boundary point k = (0, 0, 1.5)", "distance_to_the_next_conduction_band_eV": 0.28, "hole_mass_mₑ": 8.6, "hole_masses_by_direction_mₑ": {"in the ab plane": 8.5, "along c": 8.8}, "hole_density_of_states_mass_mₑ": 13, "effective_density_of_valence_states_at_300_K_per_cm3": 1.2e+21, "valence_top_at": "near k = (0.33, −0.22, 0.06)", "distance_to_the_next_valence_band_eV": 0.39}, "ground_state": {"method": "r²SCAN+rVV10", "program": "dft", "energy_above_hull_meV_per_atom": 35, "magnetic_order": "none"}, "notes_on_the_results": {"on_the_method": {"known_error": "We have no test on bands as narrow as its holes', whose masses depend strongly on the functional, and whose real carriers often hop as small polarons."}}, "run_times": {"this_property": ["r²SCAN+rVV10 single point with band energies, 5 runs (10 atoms, 50 k-points): from 8 s (bands at 40 k-points) to 25 s (bands at 320 k-points) on 16 vCPUs, summing to 74 s.", "r²SCAN+rVV10 single point with band energies (10 atoms, 50 k-points, bands at 1 k-point): 5 s on 4 vCPUs (AMD EPYC).", "BoltzTraP2, band interpolation and Boltzmann transport (10 atoms, 6 bands, 322 irreducible k-points): 5 s on 4 vCPUs (Intel Xeon).", "Together these used 20 vCPU-minutes."]}}